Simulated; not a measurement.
{"formula": "Ba6In2Ga", "space_group": "P4_2/mnm", "property": "a calculation that gave no result", "of": {"calculation": "the spins' linear response", "settings": {"transition": "Curie", "functional": "r2SCAN"}}, "method": {"name": "the spins' linear response, for the crystal as relaxed in r²SCAN", "program": "dft"}, "caution": "The crystal's structure or ground state is in some doubt; see the notes after the results.", "structure": {"cell": {"a": 11.585, "c": 5.948}, "sites": [["Ba", "4f", 0.3892, 0.3892, 0], ["Ba", "8i", 0.0289, 0.2879, 0], ["In", "4g", 0.2938, 0.7062, 0], ["Ga", "2a", 0, 0, 0]], "relaxed_in": "r²SCAN", "starting_structure": "a calculated one from the Alexandria database"}, "ground_state": {"method": "r²SCAN", "program": "dft", "energy_above_hull_meV_per_atom": 48, "magnetic_order": "ferromagnetic", "kind_of_order_is_decided_in_this_method": false}, "notes_on_the_results": {"notes": ["The calculation in r²SCAN gave no ordering temperature. The response couldn't be completed, as happens where a moment dies on the finer mesh or the state is unstable, so there are no values.", "The remaining notes are on the crystal's structure and ground state.", "The magnetic order is undecided, since no order with opposed spins was tried. DFT often gives a metal weak moments that the real one lacks, so this one's may not be real."]}, "run_times": {"this_calculation": ["r²SCAN single point (18 atoms, 24 k-points, spin-polarised, light settings): 43 s on 4 vCPUs (AMD EPYC).", "r²SCAN single point with exchange couplings, stopped by an error (18 atoms, 108 k-points, spin-polarised): 10 min on 16 vCPUs (Intel Xeon).", "Together these used 2.8 vCPU-hours."]}}